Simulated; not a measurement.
{"formula": "Rb3Nb(O2)4", "space_group": "I-42m", "property": "Pockels effect", "method": {"name": "r²SCAN perturbation theory for χ⁽²⁾, the Raman tensors, the Born charges and the vibrations at Γ, in a clamped cell at 0 K and at low optical frequency", "program": "The DFT code, with our own scripts for combining those by Veithen, Gonze and Ghosez's formula", "known_error": "In our tests on ten bulk crystals with gaps over 1.5 eV in r²SCAN, a main entry was typically 16% from the measured one and 0.6 to 1.3 times it, but three or four times off against films of AlN and GaN, and other entries were rougher."}, "notes": ["r is in Voigt's notation, with x, y and z along a, b and c. Symmetry gives the entries that aren't listed, and all change sign in the inverted crystal.", "Each largest value is over all polarisations of the light and directions of the field. The field's sense, which isn't given, is the one that makes r positive, and its parts' signs follow that.", "A field E changes the refractive index n by −n³rE/2.", "A direction in square brackets is a lattice vector's.", "The remaining notes are on the crystal's structure and ground state.", "In a wide-gap oxide of Ti, V, Nb, Ta, Mo or W, the gap in r²SCAN is typically 0 to 15% below the measured edge of absorption, by our tests."], "values": {"largest_r_pm_per_V": 1.83, "largest_n3r_pm_per_V": 7.99, "largest_n3r_over_the_permittivity_along_the_field_pm_per_V": 0.7, "of_the_largest_r": {"light_polarised": "along [110]", "field": "along c", "electrons_part_pm_per_V": 0.45, "ions_part_pm_per_V": 1.39, "clamped_permittivity_along_the_field": 11.5, "vibrations_that_give_most": [{"frequency_cm-1": 42, "part_pm_per_V": 1.12, "kinetic_energy": "74% on Rb and 16% on O"}, {"frequency_cm-1": 105, "part_pm_per_V": 0.29, "kinetic_energy": "72% on Rb, 17% on O and 11% on Nb"}]}, "r_pm_per_V": {"r63": 1.83, "r41": 0.39}, "electrons_parts_pm_per_V": {"r63": 0.45, "r41": 0.45}, "ions_parts_pm_per_V": {"r63": 1.39, "r41": -0.05}, "refractive_indices_for_light_polarised": {"across c": 1.634, "along c": 1.633}}, "structure": {"cell": {"a": 7.1, "c": 7.961}, "sites": [["Rb", "2a", 0, 0, 0], ["Rb", "4d", 0, 0.5, 0.25], ["Nb", "2b", 0, 0, 0.5], ["O", "8i", 0.1353, 0.1353, 0.3149], ["O", "8i", 0.2045, 0.2045, 0.4795]], "relaxed_in": "r²SCAN", "starting_structure": "a calculated one from the Materials Project"}, "ground_state": {"method": "r²SCAN", "program": "dft", "energy_above_hull_meV_per_atom": 79, "magnetic_order": "none"}, "notes_on_the_results": {"notes": ["The electrons' response keeps r²SCAN's own gap, which is about 3.4 eV on its k-mesh, though a mesh can miss the band edges. The cell is clamped, as above its acoustic resonances, so the part that a piezoelectric strain adds is left out.", "An assumed error of 0.06 eV/Å² in the force constants could change the largest r by about 0.21 pm/V.", "The product n³r is largest for about the same light and field as r.", "The ratio of n³r to the clamped permittivity along the field is largest for about the same light and field as r."]}, "run_times": {"this_property": ["r²SCAN DFPT Raman tensors and χ⁽²⁾ with their ground state (12 atoms, 3×3×3 k-mesh, further k-points of its own for the field's response): 27 s on 16 vCPUs (AMD EPYC).", "r²SCAN DFPT Γ-point phonons, permittivity and Born charges with their ground state (12 atoms, 75 k-points, further k-points of its own for the field's response): 20 s on 16 vCPUs (AMD EPYC).", "Together these used 13 vCPU-minutes."]}}